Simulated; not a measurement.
{"formula": "ZnSiAs2", "space_group": "I-42d", "property": "spin–orbit splittings at the band edges", "method": {"name": "r²SCAN with spin–orbit coupling", "program": "dft", "known_error": "In our tests on 11 semiconductors with no atom heavier than tellurium, r²SCAN's split-off energies were typically 5% under the measured ones (in Carrier and Wei, arXiv:cond-mat/0403409), while its gaps are usually too narrow, and its spin splittings have had only one test against measurement (Sakano et al., arXiv:1205.3005)."}, "notes": ["The bands, and so the gap, were made self-consistent with spin–orbit coupling, with no atom moved.", "The remaining notes are on the crystal's structure and ground state.", "The gap in r²SCAN is typically 20 to 30% too narrow, by our tests."], "values": {"r²SCAN_gap_without_the_coupling_eV": 1.43, "r²SCAN_gap_with_the_coupling_eV": 1.37, "valence_top_at": "Γ", "conduction_bottom_at": "Γ", "valence_split_off_energy_eV": 0.28, "valence_spin_splitting_meV": 4, "valence_spin_splitting_coefficient_α_eV_Å": 0.23, "conduction_spin_splitting_meV": 0, "conduction_spin_splitting_coefficient_α_eV_Å": "under 0.05"}, "measured": ["The measured band gap is 1.74 eV, a pseudodirect gap, at an unstated temperature, taken here to be of the form with space group I-42d (quoted by Rashkeev et al., arXiv:cond-mat/9809378, 1998).", "A measured gap includes the effects of vibrations and of spin–orbit coupling, which usually narrow it, and an optical one is lower again by the exciton's binding. Where the gap is indirect, a value that isn't said to be direct or indirect may be the lowest direct gap.", "Measured: band gap 1.74 eV (chalcopyrite, 300 K).", "Measured: band gap 1.74 eV.", "Measured: band gap 1.74 eV (experimental pseudodirect gap quoted from Landolt-Börnstein)."], "structure": {"cell": {"a": 5.606, "c": 10.926}, "sites": [["Zn", "4a", 0, 0, 0], ["Si", "4b", 0, 0, 0.5], ["As", "8d", 0.2628, 0.25, 0.125]], "relaxed_in": "r²SCAN", "starting_structure": "a calculated one from the Materials Project"}, "ground_state": {"method": "r²SCAN", "program": "dft", "energy_above_hull_meV_per_atom": 0, "magnetic_order": "none"}, "notes_on_the_results": {"notes": ["Without the coupling, the valence edge at Γ has three levels within 137 meV. With it, the second pair of levels there lies 102 meV lower than the first, and the third 353 meV lower. That fits one threefold level which the crystal field has split, with a split-off energy of 284 meV, though the levels' orbitals weren't examined.", "Without the coupling, the conduction edge isn't a threefold level that lies clear of the other bands, so it gets no split-off energy.", "Spins at the valence edge: the band's two branches lie 4.3 meV apart. The edge lies 0.009 Å⁻¹ from Γ, where time reversal makes them meet, and under 1 meV higher than the band there. Near Γ they part by 2αk, with a linear coefficient α of 0.23 eV Å across [0 0 1] and next to nothing along it. The spins turn the opposite way to k as k goes round the point, in Dresselhaus's pattern. Their component along any one axis makes up at most 50% of their squared length, with each direction of k weighted by its splitting squared.", "Spins at the conduction edge: the band's two branches lie within 1 meV of each other. Near Γ they have no splitting that is linear in k, or one with a coefficient under 0.05 eV Å."]}, "run_times": {"this_property": ["r²SCAN+SOC single point with band energies (8 atoms, 75 k-points, with a search for the band edges): 1.7 min on 16 vCPUs (Intel Xeon)."]}}